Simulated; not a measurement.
{"formula": "Y2C", "space_group": "R-3m", "property": "the formation energy and the cohesive energy", "method": {"name": "the RPA on formation and cohesion, starting from the crystal as relaxed in r²SCAN+rVV10", "program": "VASP 6.6.1", "as_run": ["VASP calculated the energy by the RPA, with exact exchange, on r²SCAN's orbitals, for the structure that r²SCAN+rVV10 relaxed, and moved no atom."], "by_quantity": ["formation energy, cohesive energy: RPA"], "in_general": "Exact exchange plus correlation in the random-phase approximation (RPA), on r²SCAN's orbitals, for the relaxed crystal, its elements and most free atoms, without vibrations. It takes metals and magnets. In our tests it missed 41 measured formation enthalpies by 0.05 eV per atom on average, and r²SCAN by 0.07. Twelve light insulators' cohesive energies were 0.1 to 0.4 eV per atom below the measurements in Goldzak et al. (2022). VASP gives the exchange and correlation energies. In a second check, our DFT code repeats them for the crystal and most elements, but no free atom. Our own scripts combine and extrapolate runs with several cutoffs, k-meshes, boxes and frozen cores.", "caveats": ["In our two tests on magnetic alloys the RPA was no surer than r²SCAN: both came within 0.02 eV per atom of CoPt's measured formation enthalpy, and bound FePt about 0.1 too strongly.", "The error is judged from the changes with the k-mesh and from tests against a second program. The cohesive energy's error also has an allowance for the free atoms, which is largest, and partly a guess, for an open d shell. Both errors leave out the RPA's own error.", "The RPA's orbitals, r²SCAN's and not PBEsol's, were chosen here partly because they matched measured energies and volumes slightly better, in tests that may have included this crystal."]}, "notes": ["VASP calculated the energy by the RPA, with exact exchange, on r²SCAN's orbitals, for the structure that r²SCAN+rVV10 relaxed, and moved no atom.", "In our two tests on magnetic alloys the RPA was no surer than r²SCAN: both came within 0.02 eV per atom of CoPt's measured formation enthalpy, and bound FePt about 0.1 too strongly.", "The error is judged from the changes with the k-mesh and from tests against a second program. The cohesive energy's error also has an allowance for the free atoms, which is largest, and partly a guess, for an open d shell. Both errors leave out the RPA's own error. The calculations went as far as 216 k-points for Y₂C."], "structure": {"cell": {"a": 3.609, "c": 18.311}, "sites": [["Y", "6c", 0, 0, 0.2601], ["C", "3a", 0, 0, 0]], "relaxed_in": "r²SCAN+rVV10", "starting_structure": "a measured one from the Crystallography Open Database"}, "values": {"formation_energy_by_the_RPA_in_eV_per_atom": -0.45, "cohesive_energy_by_the_RPA_in_eV_per_atom": 5.66}, "notes_on_the_results": {"notes": ["Formation energy by the RPA: −0.45 ± 0.03 eV per atom, from hcp Y (space group P6_3/mmc) and graphite (space group P6_3/mmc), whose energies were found beforehand. Solid Y and C are as r²SCAN+rVV10 relaxed them.", "r²SCAN+rVV10 itself gives a formation energy of −0.428 eV per atom.", "Cohesive energy by the RPA: 5.66 ± 0.18 eV per atom, from free atoms, without zero-point motion. For comparison, it gives 4.3 ± 0.3 for hcp Y and 7.10 for graphite, in eV per atom.", "r²SCAN+rVV10 itself gives a cohesive energy of 5.89 eV per atom. On the same structure as the RPA, exact exchange alone gives 3.3 eV per atom.", "Y₂C was run with spin, in the magnetic order that it was relaxed in, and r²SCAN's orbitals give it up to 0.0 μB on an atom."], "on_the_method": {"uncertainty_of_the_calculation": {"formation energy": "0.03 eV per atom", "cohesive energy": "0.18 eV per atom"}}}, "run_times": {"this_calculation": ["Choice of k-meshes: 1 s on 4 vCPUs (Intel Xeon).", "VASP, r²SCAN ground state, 2 runs (3 atoms, spin-polarised): 28 s (3×3×3 k-mesh) and 31 min (18×18×18 k-mesh) on 16 vCPUs (AMD EPYC).", "VASP, RPA@r²SCAN total energy with its ground state (3 atoms, 3×3×3 k-mesh, 540 eV cutoff, all bands, 360 eV response cutoff, spin-polarised): 13 min on 32 vCPUs (AMD EPYC).", "VASP, RPA@r²SCAN total energy at reduced cutoffs with its ground state, 2 runs (3 atoms, 400 eV cutoff, bands to 173 eV, 118 eV response cutoff, spin-polarised): 87 s (3×3×3 k-mesh) and 3.8 min (4×4×4 k-mesh) on 16 vCPUs (Intel Xeon).", "VASP, RPA@r²SCAN total energy at reduced cutoffs with its ground state (3 atoms, 6×6×6 k-mesh, 400 eV cutoff, bands to 173 eV, 118 eV response cutoff, spin-polarised): 18 min on 32 vCPUs (AMD EPYC).", "Together these used 26 vCPU-hours."]}}